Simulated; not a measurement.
{"formula": "Zr2GaC", "space_group": "R-3m", "property": "phonon-limited electrical resistivity", "method": {"name": "Harmonic phonons and their coupling to the electrons by linear response in r²SCAN, without spin–orbit coupling, and then the Boltzmann equation, whose result our own script scales to the converged plasma energy", "program": "dft", "known_error": "In our tests it gave 0.35 to 1.6 times the measured resistivities of 37 compounds, and typically 0.85 times."}, "notes": ["The mesh of phonons stands for a supercell 12 Å wide. The electrons' smearing of 0.4 eV, with which the phonons were calculated, can hide a weak charge-density wave. For the sums over the Fermi surface, the phonons and their coupling were interpolated onto a much denser mesh.", "The resistivity that is given without an axis is the inverse of the conductivity's mean over directions, the mean free path is a mean too, and the plasma energy a root mean square.", "The wire is a square one along the best of three directions at right angles, whose walls scatter every electron diffusely. Wires in other directions may differ: in our two tests on cubic metals, they gave up to 7% more in NiAl, and about twice as much in ReO₃.", "In our tests on 20 superconductors, λ in r²SCAN was typically 1.5 times the value inferred from experiment."], "caution": "Some of these results are doubtful; see the notes after them.", "structure": {"cell": {"a": 3.332, "c": 21.037}, "sites": [["Zr", "6c", 0, 0, 0.2271], ["Ga", "3a", 0, 0, 0], ["C", "3b", 0, 0, 0.5]], "relaxed_in": "r²SCAN", "starting_structure": "a calculated one from the Alexandria database"}, "values": {"resistivity_300K_microohm_cm": 23, "resistivity_by_axis_300K_microohm_cm": {"a": 18, "c": 54}, "resistivity_rise_300K_percent_per_K": 0.38, "resistivity_77K_microohm_cm": 3.7, "resistivity_of_8nm_wire_along_best_of_three_axes_300K_microohm_cm": 30, "current_weighted_mean_free_path_300K_nm": 7.9, "drude_lifetime_300K_fs": 12, "electronic_thermal_conductivity_by_wiedemann_franz_300K_W_per_m_K": 32, "plasma_energy_eV": 4.2, "plasma_energy_by_axis_eV": {"a": 4.8, "c": 2.8}, "root_mean_square_fermi_speed_1e6_m_per_s": 0.62, "states_of_both_spins_at_fermi_level_per_eV_per_atom": 0.3, "electron_phonon_coupling_lambda": 0.36, "transport_electron_phonon_coupling": 0.39, "phonon_energy_below_which_half_of_the_transport_coupling_lies_meV": 18, "phonon_energy_below_which_half_of_the_resistivity_at_77K_lies_meV": 8.7}, "ground_state": {"method": "r²SCAN", "program": "dft", "energy_above_hull_meV_per_atom": 49, "magnetic_order": "none"}, "notes_on_the_results": {"notes": ["In μΩ cm, the resistivity is 1207 times the transport coupling, λ_tr, over the square of the plasma energy in eV, times 0.92 for how fully 300 K excites the phonons, and times 0.95 for the rest: the current favours the states that scatter least, and the bands change within kT of the Fermi level. The rise with temperature and the value at 77 K are by Ziman's formula, which at 77 K lay 10 to 80% above the full Boltzmann equation in our tests.", "The mean free path isn't scaled to the converged plasma energy, and its convergence with the mesh for the Fermi surface wasn't checked. With an eighth of the points on the mesh for the Fermi surface, the resistivity comes out 1% lower, and the wire's differs by 1%. The full mesh's density of states is within 3% of the converged one. The phonons' own mesh wasn't refined. The phonons were calculated directly at none of the wavevectors that would double the primitive cell, so an instability there could be missed.", "The remaining notes are on the crystal's structure and ground state.", "Another structure of this formula, one built by analogy in space group P6_3/mmc, lies 11 meV per atom below the crystal."]}, "run_times": {"this_property": ["r²SCAN single point (4 atoms, 196 k-points): 4 s on 4 vCPUs (AMD EPYC).", "r²SCAN relaxation (4 atoms, 722 k-points, 3 steps): 8 s on 4 vCPUs (AMD EPYC).", "r²SCAN relaxation (4 atoms, 3,200 k-points, 3 steps): 6 s on 16 vCPUs (AMD EPYC).", "r²SCAN DFPT electron–phonon coupling with its ground state, Boltzmann resistivity and Eliashberg equations (4 atoms, 675 k-points, 25-point q-mesh, 12,800-point fine k- and q-mesh): 22 min on 16 vCPUs (AMD EPYC).", "Together these used 5.9 vCPU-hours."]}}